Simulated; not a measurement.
{"formula": "Cr4Co8Al3Ge", "space_group": "R-3m", "property": "magnetocrystalline anisotropy and orbital moments", "method": {"name": "r²SCAN with spin–orbit coupling, in the projected form, by second variation, summed by tetrahedra", "program": "dft", "known_error": "On 20 ferromagnetic metals in our tests, given their measured structures and orders, it had the measured easy direction for 16 and the anisotropy constant within a factor of two for 10, but another order can reverse its sign. r²SCAN has no unique form for spins that can tilt. On 60 random magnets with small cells, in the DFT code but with smearing, older PAW data and coarser k-meshes, the spin–orbit part in its multicollinear form, which we trust less, differed from the projected form's by a median of 21%, and had the other sign for 6. In the projected form, second variation came within 10% of self-consistent runs for 56 of the 58 of those that had both."}, "notes": ["These values belong to the calculated collinear order, which may well not be the real one, and another order would have others.", "The anisotropy field is 2K/M, the magnetic hardness is √(K/μ₀M²), and the bound on the energy product is for a coercivity as large as that field.", "The anisotropy is for 0 K, and includes the dipolar energy. We haven't tested the orbital moments against measurements.", "An element's sites are numbered as they come in the structure.", "The remaining notes are on the crystal's structure and ground state.", "r²SCAN puts the magnetic metals Cr, Fe and Co too low in energy beside many of their compounds, so one that has been made can seem unstable, most of all where that element is among its competing phases.", "r²SCAN can give a metal moments that are too large, or that the real one lacks, and can choose the wrong order."], "caution": "The crystal's structure or ground state is in some doubt; see the notes after the results.", "structure": {"cell": {"a": 4.009, "c": 39.293}, "sites": [["Cr", "6c", 0, 0, 0.1243], ["Cr", "6c", 0, 0, 0.375], ["Co", "6c", 0, 0, 0.0623], ["Co", "6c", 0, 0, 0.1872], ["Co", "6c", 0, 0, 0.3126], ["Co", "6c", 0, 0, 0.4378], ["Al", "3a", 0, 0, 0], ["Al", "6c", 0, 0, 0.2501], ["Ge", "3b", 0, 0, 0.5]], "relaxed_in": "r²SCAN", "starting_structure": "a calculated one, made by putting other elements into a structure from the Materials Project or the Crystallography Open Database and relaxing it with the learned potential PET-OMat"}, "values": {"anisotropy_constant_MJ_per_m3": 0.012, "anisotropy_energy_meV_per_magnetic_atom": 0.0011, "easy_axis": "c", "direction_is_clear_of_the_k_point_error": true, "anisotropy_field_T": 0.035, "magnetic_hardness_parameter": 0.15, "bound_on_the_energy_product_kJ_per_m3": 22, "spin_magnetisation_T": 0.83, "orbital_moments_μB": {"spins along c": {"Cr2": 0.003, "Co1": 0.018, "Co2": 0.018, "Co3": 0.018, "Co4": 0.019}, "spins along a": {"Cr2": 0.003, "Co1": 0.018, "Co2": 0.018, "Co3": 0.017, "Co4": 0.02}}}, "ground_state": {"method": "r²SCAN", "program": "dft", "energy_above_hull_meV_per_atom": 50, "magnetic_order": "ferromagnetic", "kind_of_order_is_decided_in_this_method": false}, "notes_on_the_results": {"notes": ["Spin–orbit coupling is added to the collinear state by second variation. In r²SCAN the spin moments within atomic spheres are Cr1 1.80, Cr2 1.57, Co1 0.93, Co2 0.90, Co3 0.91, Co4 0.96, Al1 −0.09, Al2 −0.09, Ge −0.04 μB. The magnetic atoms are taken to be those of Cr1, Cr2, Co1, Co2, Co3 and Co4.", "The easy axis is c. Spins at right angles to it, along a, cost 0.0011 meV per magnetic atom more, so K = 0.0116 MJ/m³, to within about 0.0055 from the k-points and how they are summed.", "In meV per magnetic atom, the energy along a less that along c is made of +0.0005 from spin–orbit coupling in second variation with smearing, +0.0007 from removing the smearing and −0.0001 from the dipolar fields between the atoms (without a sample's shape). Half the change in each element's spin–orbit energy is Cr +0.0004, Co +0.0001, Al +0.0000, Ge +0.0000. That splits what two elements cause together equally between them, and would add up to the first part if second order were exact. The shares leave out what removing the smearing adds, so they are at best a rough guide to which element causes the anisotropy.", "Orbital moments are means over a site's atoms, projected on orthogonalised (Löwdin) atomic orbitals, in second variation, and positive where parallel to the atom's spin.", "The dipolar part is summed over the spin density of the run without spin–orbit coupling. It leaves out each atom's field on itself, taking an atom to be all the points that lie nearest to it.", "In its projected form, r²SCAN sees the spin density only along the direction that is being tested, so a tilt of the spins away from that direction has no exchange field.", "The finest k-mesh has 2,048 points. The directions' energies are summed on it by tetrahedra, which have no smearing but converge more slowly with the k-mesh. The density, the spin and orbital moments and the elements' shares have a Gaussian smearing of 0.1 eV. The PAW data and the cutoff, of 561 eV, are the defaults of the DFT code.", "The remaining notes are on the crystal's structure and ground state.", "The magnetic order is undecided, since the lowest states are too close to rank with confidence."]}, "run_times": {"this_property": ["r²SCAN single point (16 atoms, 256 k-points, spin-polarised): 45 s on 4 vCPUs (Intel Xeon).", "NumPy and SciPy, dipolar sum over the spin density: 12 s on 4 vCPUs (Intel Xeon).", "r²SCAN single point with force-theorem magnetic anisotropy, continued from the converged state, 2 runs (16 atoms, 256 k-points, spin-polarised): 2.3 min and 6.8 min (2,048-point k-mesh for the non-self-consistent bands) on 4 vCPUs (Intel Xeon).", "Together these used 40 vCPU-minutes."]}}